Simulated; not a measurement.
{"formula": "LiCr2PaO8", "space_group": "I-4m2", "property": "magnetic ordering temperature, exchange couplings and magnons", "method": {"name": "r²SCAN fit to collinear orders' energies, with a classical Monte Carlo", "program": "The DFT code and UppASD 6.0.2", "known_error": "On insulators in our tests, it came within a quarter of the measured ordering temperature for 8 of 17, and was mostly too high."}, "notes": ["The couplings are from the energies of collinear orders, with the relaxed crystal held. 6 runs were made, in cells of up to 24 atoms. The k-meshes have 54 to 75 points.", "They are fitted to E = −Σ J e·e over pairs of unit vectors, so a positive J favours parallel spins. There are 3 couplings, out to 6.9 Å, which take in those of longer bonds. They have as many terms as there are energies, so nothing tests the fit.", "The magnons are from linear spin-wave theory without anisotropy.", "The Curie–Weiss temperature is much rougher than an ordering temperature, and can have the wrong sign where couplings compete.", "A coupling's neighbours are the number of such pairs that an atom of its first site has, on average.", "With the same couplings, quantum spins S would have mean-field and Curie–Weiss temperatures (S + 1)/S times as large as these classical ones.", "For Cr, Mn, Fe and Ni, r²SCAN's couplings are about 1.2 to 2.2 times too strong (judging by Alaei et al., arXiv:2504.15764). Classical spins order too low, which partly hides that in the temperature.", "An element's sites are numbered as they come in the structure.", "The values leave out spin–orbit coupling.", "The remaining notes are on the crystal's structure and ground state.", "Few compounds of Pa have been made, so a missing competing phase is likelier than usual.", "r²SCAN can choose the wrong magnetic order, or give one to a crystal that really has none."], "caution": "The crystal's structure or ground state is in some doubt; see the notes after the results.", "structure": {"cell": {"a": 6.917, "c": 6.383}, "sites": [["Li", "2a", 0, 0, 0], ["Cr", "2b", 0, 0, 0.5], ["Cr", "2c", 0, 0.5, 0.25], ["Pa", "2d", 0, 0.5, 0.75], ["O", "8i", 0.2018, 0, 0.3357], ["O", "8i", 0.3146, 0, 0.911]], "relaxed_in": "r²SCAN", "starting_structure": "a calculated one from the Alexandria database"}, "values": {"neel_temperature_K": 18, "mean_field_temperature_K": 23, "curie_weiss_temperature_K": -12, "model_keeps_the_order": true, "magnon_bandwidth_meV": 7.6, "fastest_magnon_speed_km_per_s": 3.1, "slowest_magnon_speed_km_per_s": 2.1, "mean_spins_with_what_they_induce_μB": {"Cr1": 2.0}, "chief_couplings": [{"pair": "Cr1–Cr1", "distance_Å": 5.84, "neighbours": 8, "spins": "opposed", "J_meV": -0.57}, {"pair": "Cr1–Cr1", "distance_Å": 6.38, "neighbours": 2, "spins": "parallel", "J_meV": -0.07}, {"pair": "Cr1–Cr1", "distance_Å": 6.92, "neighbours": 4, "spins": "parallel", "J_meV": 0.38}]}, "ground_state": {"method": "r²SCAN", "program": "dft", "energy_above_hull_meV_per_atom": 85, "magnetic_order": "antiferromagnetic"}, "notes_on_the_results": {"notes": ["All of one atom's couplings add up to: Cr1 +5.92 meV. In such a sum each counts as positive where it favours this order. In the model, parallel spins lie 4.5 meV per spin above this order, with the structure held.", "In the model this order is stable against every small turn, so no spiral, canting or other order lies lower.", "The remaining notes are on the crystal's structure and ground state.", "Without a U, the gap in r²SCAN of a compound with moments on an open d shell can be several times too narrow."]}, "run_times": {"this_property": ["r²SCAN single point, 2 runs (24 atoms, 54 k-points, spin-polarised): 29 s to 1.9 min each on 4 vCPUs (Intel Xeon).", "r²SCAN single point, 4 runs (24 atoms, spin-polarised): from 18 s to 27 s (both of those: 63 k-points) on 16 vCPUs (Intel Xeon), summing to 92 s.", "UppASD, classical Heisenberg Monte Carlo temperature scan with the model's ground state and spin waves (2 spins and 14 couplings per cell, supercells of some thousands of spins): 26 s on 16 vCPUs (AMD EPYC).", "Together these used 41 vCPU-minutes."]}}